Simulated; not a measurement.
{"formula": "V3O4F2", "space_group": "P-1", "property": "magnetic ground state among collinear orders", "method": {"name": "r²SCAN+U (U = 1 eV on V)", "program": "dft", "known_error": "On oxides and halides with a U in our tests, it told rightly whether a magnet has a net moment or is an antiferromagnet in 158 of 184, missed measured ordered moments by 0.3 μB on average, and gave an order to 10 of 11 that really have none. Its competing phases and elements may have used any of our builds. Put on one zero, their energies agreed within 0.13 meV per atom in nine of ten, but about one magnetic run in fifty ended in another state."}, "notes": ["The moments are spins alone, and a site's is that within a sphere whose radius is about 0.4 of its atom's shortest bond.", "A label such as V1 counts that element's sites, in the structure's order.", "In our tests on oxides, the gap in r²SCAN with a U missed measured ones by 0.5 eV on average, and was about as often too wide as too narrow."], "caution": "Some of these results are doubtful; see the notes after them.", "structure": {"cell": {"a": 4.572, "b": 5.524, "c": 7.591, "alpha": 86.08, "beta": 89.93, "gamma": 90.05}, "sites": [["V", "1a", 0, 0, 0], ["V", "1e", 0.5, 0.5, 0], ["V", "2i", 0.0323, 0.6766, 0.3331], ["V", "2i", 0.448, 0.1754, 0.3441], ["O", "2i", 0.1894, 0.7016, 0.1033], ["O", "2i", 0.2102, 0.3729, 0.4396], ["O", "2i", 0.3001, 0.8813, 0.4396], ["O", "2i", 0.3105, 0.2003, 0.1099], ["F", "2i", 0.2082, 0.0253, 0.7618], ["F", "2i", 0.2972, 0.5362, 0.7592]], "relaxed_in": "r²SCAN+U (U = 1 eV on V)", "starting_structure": "a calculated one from the Materials Project"}, "values": {"magnetic_order": "ferromagnetic", "kind_of_order_is_decided_in_this_method": true, "net_moment_μB_per_formula_unit": 5.0, "magnetisation_T": 0.61, "site_moments_μB": {"V1": 1.57, "V2": 1.59, "V3": 1.46, "V4": 0.9, "O1": -0.07, "O2": -0.09, "O3": -0.04, "O4": -0.05}, "list_of_orders": [{"order": "parallel spins", "energy_meV_per_magnetic_atom": 0}, {"order": "spins opposed in all of the V4–V4 pairs at 2.99 Å, none of the V1–V3 pairs at 3.00 Å, none of the V2–V4 pairs at 3.07 Å, all of the V3–V4 pairs at 3.55 Å, none of the V1–V4 pairs at 3.80 Å and none of the V3–V4 pairs at 3.84 Å", "energy_meV_per_magnetic_atom": 7.7}, {"order": "spins opposed in none of the V4–V4 pairs at 2.99 Å, all of the V1–V3 pairs at 3.00 Å, none of the V2–V4 pairs at 3.07 Å, none of the V3–V4 pairs at 3.55 Å, all of the V1–V4 pairs at 3.80 Å and none of the V3–V4 pairs at 3.84 Å", "energy_meV_per_magnetic_atom": 16.4}]}, "ground_state": {"method": "r²SCAN+U", "program": "dft", "energy_above_hull_meV_per_atom": 18}, "notes_on_the_results": {"notes": ["By their coarse meshes of k-points, the list's energies can be several meV off.", "Another structure of this formula, one from the Materials Project in space group Pmn2_1, lies 17 meV per atom below the crystal.", "This is the lowest state found from 35 collinear starts. The list's distances and energies, per V, are from rougher runs with fewer k-points, on the structure relaxed from parallel spins. With the two compared states relaxed and with the full k-points, the best other state of short period (spins opposed in none of the V4–V4 pairs at 2.99 Å, all of V1–V3 at 3.00 Å, none of V2–V4 at 3.07 Å, none of V3–V4 at 3.55 Å, all of V1–V4 at 3.80 Å and none of V3–V4 at 3.84 Å) lies 14.9 meV per V higher. An order that turns over less often, as with two layers up and two down, or unevenly, as with one spin in four, lies closer to parallel spins, at +6.2 meV per V with the full k-points, but isn't counted as the best other state. The list leaves out further states, from +21 up.", "The electrons with a U may settle in several states, and this is the lowest that a search found in this cell."]}}